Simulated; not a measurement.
{"formula": "Sc2PdAg", "space_group": "P4/mmm", "property": "plasma frequency and Fermi velocity", "method": {"name": "r²SCAN", "program": "The DFT code and BoltzTraP2 26.3.1", "known_error": "In our tests on 28 metals, its plasma frequencies missed the measured ones by 13% in the median and were mostly too high, most of all in the magnets Fe and FeSn, at 1.7 and 2.6 times the measured."}, "notes": ["BoltzTraP2 interpolated the bands from 1575 irreducible k-points. The sums over the Fermi surface are at 300 K, without spin–orbit coupling. The plasma frequency is Drude's, unscreened. All electrons are taken to have one mean free path λ, which isn't calculated. Correlations that make electrons heavier are left out."], "caution": "The crystal's structure or ground state is in some doubt; see the notes after the results.", "structure": {"cell": {"a": 3.34, "c": 6.771}, "sites": [["Sc", "2g", 0, 0, 0.2378], ["Pd", "1c", 0.5, 0.5, 0], ["Ag", "1d", 0.5, 0.5, 0.5]], "relaxed_in": "r²SCAN", "starting_structure": "a calculated one, made by putting other elements into a structure from the Materials Project or the Crystallography Open Database and relaxing it with the learned potential PET-OMat"}, "values": {"plasma_frequency_eV": 5.99, "rms_fermi_velocity_1e5_m_per_s": 5.98, "resistivity_times_mean_free_path_1e-16_ohm_m2": 8.46, "lowest_plasma_frequency_eV": 5.89, "highest_plasma_frequency_eV": 6.04, "resistivity_times_mean_free_path_along_best_axis_1e-16_ohm_m2": 8.38, "resistivity_times_mean_free_path_along_worst_axis_1e-16_ohm_m2": 8.64}, "ground_state": {"method": "r²SCAN", "program": "dft", "energy_above_hull_meV_per_atom": 3, "magnetic_order": "none"}, "notes_on_the_results": {"notes": ["The plasma frequency is 6.04 eV in the ab plane and 5.89 along c, with a root mean square of 5.99. On their own k-mesh, these sums have 0.73 states per eV and atom at the Fermi level.", "The resistivity times λ is 8.38 × 10⁻¹⁶ Ω m² in the ab plane and 8.64 along c, with a harmonic mean of 8.46.", "The remaining notes are on the crystal's structure and ground state.", "Learned potentials relaxed some other structures of this formula and put them higher, and DFT didn't calculate them, so one may still be lower."]}, "run_times": {"this_property": ["r²SCAN single point with band energies, 6 runs (4 atoms, 576 k-points): from 10 s (bands at 105 k-points) to 17 s (bands at 320 k-points) on 4 vCPUs (AMD EPYC), summing to 86 s.", "r²SCAN single point with band energies (4 atoms, 576 k-points, bands at 1,575 k-points): 12 s on 16 vCPUs (AMD EPYC).", "BoltzTraP2, band interpolation and Boltzmann transport, 4 runs (4 atoms, 4 bands): from 16 s (605 irreducible k-points) to 41 s (1,575 irreducible k-points) on 4 vCPUs (Intel Xeon), summing to 91 s.", "Together these used 15 vCPU-minutes."]}}